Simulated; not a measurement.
{"title": "A matched pair for the selective deposition of Si: SiHCl₃, with no inhibitor, on bare Si and on dried SiO₂", "precursor": "SiHCl₃ [trichlorosilane]", "series": ["Selective deposition: each precursor, with no inhibitor, on two surfaces. The first is bare Si(100), with buckled dimers (p(2×2)), and the second is dried amorphous SiO₂, with strained, exposed Si and 1.4 free OH per nm²", "Selective deposition: SiHCl₃ [trichlorosilane], with no inhibitor, on two surfaces. The first is bare Si(100), with buckled dimers (p(2×2)), and the second is each member in turn"], "method": "Plane-wave PAW DFT, on periodic slabs. Learned potentials quenched any glass and proposed the poses and paths, and r²SCAN+rVV10 refined the lowest, so it gives the structures, bond lengths and charges. The other functionals' energies are single points on those structures, with hybrids only where the slab has a gap. A lower pose or path may exist, and only a few sorts of first reaction were searched.", "known_errors": "Such calculations failed our test of whether they predict a measured selectivity. A kinetic rule, which we fixed beforehand, turned their energies into a call of growth on one surface, on the other, or with no selectivity. It was right for 22 of 50 published cases (44%), where always saying “no selectivity” is right for 25. Of the 25 selective cases it got 6 and had 3 backwards, and it called 9 of the other 25 selective. Where all the functionals agreed it was right for 19 of 38. On 24 further cases it got 11, as does that same guess. This tests the slabs, the energies and that rule together, and says nothing of any one energy's accuracy. The simpler comparisons of rates that are given here weren't tested themselves, and neither they nor the methods' agreement should be read as a forecast of whether or where a film grows. Each surface is one small, ideal patch, which is taken to stay as it is. A rate is that of the most reactive site that was found, however scarce, so a face with few such sites can seem as reactive as one with many. Steps, grain boundaries, dirt, later reactions, the precursor's decomposition in the gas and the growth of nuclei are left out, so a ratio of first steps' rates isn't a film's selectivity. This method's transition states missed our check against measurements: r²SCAN+rVV10 put 18 of 19, mostly of small molecules on silicon and metals, lower against the gas than experiments do, and was off by 0.38 eV on average (76% of their mean size, or 3.7 decades in a rate at 250 °C), and rev-vdW-DF2 by 0.30 eV (59%). A second check judged r²SCAN+rVV10's mean errors by pass marks that we fixed beforehand. Its measurements are mostly of small molecules, and its desorptions mostly of weakly bound ones, near 200 K. The 55 free-energy barriers to desorption from metals were 22% off, mostly too high, which passes, but is no better than guessing one value for all (rev-vdW-DF2 was 30% off, mostly too low, and misses). Without Au and Ag r²SCAN+rVV10's error is 32%, which would miss. The 31 on bare oxides and graphite were 18% off, which passes (rev-vdW-DF2 was 29% off, and misses). The 20 prefactors of desorption were 1.5 decades off, mostly too high, which only just passes, but is no better than guessing one value for all. The 16 free-energy barriers to a first reaction on metals were 26% off, mostly too low, which misses (rev-vdW-DF2 was 26% off, mostly too low, and misses). The 14 free-energy barriers to a layer's decomposition on metals were 51% off, mostly too high, which misses, and is no better than guessing one value for all (rev-vdW-DF2 was 50% off, and misses). The worst was four times too high, in a perfect layer that left its fragments no free site, and 3 more layers gave no value. The 10 chances that a precursor reacts at a collision were 4.2 decades off, too high in 8, which misses, and is no better than guessing one value for all (rev-vdW-DF2 was 4.0 decades off, too high in 8, and misses). About half of those references are our estimates from the dose that saturates a face, whereas the calculation is for its best site. The 12 chances that H₂ or CH₄ reacts at a collision with a metal were 1.6 decades off, too high in 12, which passes (rev-vdW-DF2 was 1.0 decades off, too high in 10, and passes). The 43 full layers' densities were 27% off, which misses. On metals the outcome was right for 42 of 43 molecules that react on heating, and 18 of 27 that leave whole, which misses. Another 5 of its slowest cases hadn't ended. No rate was checked for a precursor of Mo, Ru or Hf, on a native oxide, or for any precursor on a layer. The dried SiO₂ slab isn't in its lowest form. The values here count from the slab as it was prepared, unless they say otherwise. ", "definitions": "Energies are electronic ones, in eV, with no zero-point term. A binding energy, a top and a reaction energy count from the surface and the molecule apart, and are negative where they lie lower. A reaction's top is its highest saddle, or what stands in for one, and its products may lie higher still. Its barrier is that top above the whole molecule's bound state, as it's given. No barrier was searched between that state and the gas or a path's start, so the desorption barrier is taken as the binding's size. A reaction's values are those of the site where its path was followed, and its product may lie lower at another. A table of the fastest reaction's rates takes each method's own fastest at each temperature. A star marks what is bound to the surface, and ·H a molecule or ligand that has taken up a hydrogen.", "rates": {"about": "Rates are by transition-state theory, from each named method's energies on r²SCAN+rVV10's structures, with a value for each temperature. The spread is the range of the methods' logarithms. rev-vdW-DF2 and optB88-vdW are close kin, so their agreement shows little. Gases are ideal, with their translation, rigid rotation, symmetry number and spin. Calculated vibrations are r²SCAN+rVV10's harmonic ones, of the whole molecule and of the surface's light atoms that it engages. A small imaginary one counts as real, and any under 50 cm⁻¹ is raised to that. Estimated vibrations come from a rule of ours, which turns a gas's rigid motions into soft vibrations and is fitted to calculated ones, so their prefactors are only typical ones. On 919 calculated states, most of them outside that fit, it misses the free energy's thermal part by 12% on average (about 13-fold in a rate at 280 °C), and by far more with bulky ligands, so it's shifted to match a like calculated state where there is one. Every site is taken to cover 0.2 nm², to match the calculated one, to ignore its neighbours and to trap each molecule that strikes it while it's empty. Desorption follows from that by detailed balance. “At once” marks a constant over kT/h, about 10¹³ s⁻¹, where this theory fails and no spread is given. A reaction's rate is how fast an unreacted site is converted for good, if that were its only reaction. A product can fall back until its by-product leaves, or until a further step uses it up, which is assumed to take a second. Only the time that a site spends unreacted is counted, so a rate can exceed that step's. The rate includes the wait for a molecule, so it can't exceed the collisions, and methods that all reach that limit may still differ on the barrier. Tunnelling, other conformers and a weakly bound molecule's free gliding are left out, so the spread isn't the whole error. These are single steps on an ideal face, and not rates of growth.", "celsius": [400, 500, 600], "pressures_Pa": {"precursor": 10}}, "surfaces": {"bare Si": {"is": "bare Si(100), with buckled dimers (p(2×2))", "note": "The p(2×2) buckling stands in for the real face's closely related c(4×2).", "slab's_band_edges_from_the_vacuum_eV": {"r²SCAN+rVV10": {"highest_filled": -5.35, "lowest_empty": -4.9}, "HSE06-D3(BJ)": {"highest_filled": -5.51, "lowest_empty": -4.7}}}, "dried SiO₂": {"is": "dried amorphous SiO₂, with strained, exposed Si and 1.4 free OH per nm²", "note": "This is one patch of 1.5 nm² of one glass, whose sites differ from each other and from other patches'. It has strained small rings, and hollows about 5 Å deep. Its two silanols are a vicinal pair, with no hydrogen bond. One top Si is strongly flattened, and may be unusually reactive.", "slab's_band_edges_from_the_vacuum_eV": {"r²SCAN+rVV10": {"highest_filled": -8.0, "lowest_empty": -2.2}, "HSE06-D3(BJ)": {"highest_filled": -8.93, "lowest_empty": -2.02}}}}, "precursor_on_the_clean_surfaces": {"bare Si": {"cell": "1.18 nm², 72 atoms before the gas, 2×2 k-points and 510 eV", "doubts": ["Scissions were searched for within a row of dimers. One across the trough between two rows is given only if a pose fell that way, and its top might be lower, as one molecule's was by 0.25 eV."], "whole_molecule": {"held_by": "no bond or hydrogen bond, going by distances", "shortest_distances_Å": {"its Cl to the face's Si": 3.05}, "binding_energy_eV": {"r²SCAN+rVV10": -0.42, "rev-vdW-DF2": -0.43, "optB88-vdW": -0.54, "HSE06-D3(BJ)": -0.61, "spread": "0.19 eV (45%)"}, "vibrations": "calculated", "desorption": {"log10_rate_constant_per_second": {"r²SCAN+rVV10": ["at once", "at once", "at once"], "rev-vdW-DF2": ["at once", "at once", "at once"], "optB88-vdW": [12.6, 13.0, 13.2], "HSE06-D3(BJ)": [12.0, 12.5, 12.8]}}}, "fastest_reaction_by_r²SCAN+rVV10_at_500_C": {"equation": "SiHCl₃ → SiHCl₂* + Cl* (one of its paths)", "sort": "scission of its Si–Cl bond", "lengths_at_its_top_Å": {"Si–Cl, parting": 2.16, "Si–Si, forming": 3.04, "Cl–Si, forming": 2.39}, "barrier_eV": {"r²SCAN+rVV10": 0.16, "rev-vdW-DF2": 0.2, "optB88-vdW": 0.24, "HSE06-D3(BJ)": 0.17, "spread": "0.08 eV (50%)"}, "top_eV": {"r²SCAN+rVV10": -0.26, "rev-vdW-DF2": -0.24, "optB88-vdW": -0.3, "HSE06-D3(BJ)": -0.44, "spread": "0.20 eV (77%)"}, "vibrations": "calculated", "log10_prefactor_per_second_at_500_C": 11.8}, "log10_rate_of_the_fastest_reaction_per_site_per_second": {"r²SCAN+rVV10": [1.4, 1.3, 1.0], "rev-vdW-DF2": [1.2, 1.1, 0.4], "optB88-vdW": [1.7, 1.5, 1.1], "HSE06-D3(BJ)": [2.8, 2.5, 2.1], "spread": [1.6, 1.4, 1.7]}, "other_reactions": [{"equation": "SiHCl₃ → SiHCl₂* + Cl* (one of its paths)", "r²SCAN+rVV10": {"top_eV": -0.18}}]}, "dried SiO₂": {"cell": "1.45 nm², 95 atoms before the gas, 1×1 k-points and 540 eV", "whole_molecule": {"held_by": "no bond or hydrogen bond, going by distances", "shortest_distances_Å": {"its Cl to the face's H": 2.76}, "bader_charge_of_the_bound_molecule_e": 0.02, "binding_energy_eV": {"r²SCAN+rVV10": -0.57, "rev-vdW-DF2": -0.51, "optB88-vdW": -0.74, "HSE06-D3(BJ)": -0.72, "ωB97M-V": -0.63, "spread": "0.23 eV (40%)"}, "vibrations": "calculated", "desorption": {"log10_prefactor_per_second_at_500_C": 15.6, "log10_rate_constant_per_second": {"r²SCAN+rVV10": [12.5, 12.9, 13.2], "rev-vdW-DF2": [13.0, "at once", "at once"], "optB88-vdW": [11.3, 11.9, 12.3], "HSE06-D3(BJ)": [11.5, 12.0, 12.4], "ωB97M-V": [12.1, 12.6, 12.9], "spread": [1.7, null, null]}}}, "fastest_reaction_by_r²SCAN+rVV10_at_500_C": {"equation": "O–H* + SiHCl₃ → O–SiHCl₂* + HCl", "sort": "exchange of its Cl with the face's O–H", "lengths_at_its_top_Å": {"O–H, parting": 1.04, "Si–Cl, parting": 2.44, "H–Cl, forming": 1.83, "Si–O, forming": 1.78}, "barrier_eV": {"r²SCAN+rVV10": 0.89, "rev-vdW-DF2": 0.89, "optB88-vdW": 0.95, "HSE06-D3(BJ)": 0.94, "ωB97M-V": 0.96, "spread": "0.07 eV (8%)"}, "top_eV": {"r²SCAN+rVV10": 0.32, "rev-vdW-DF2": 0.38, "optB88-vdW": 0.22, "HSE06-D3(BJ)": 0.22, "ωB97M-V": 0.33, "spread": "0.16 eV (50%)"}, "reaction_energy_with_the_by_product_in_the_gas_eV": {"r²SCAN+rVV10": -0.53, "rev-vdW-DF2": -0.48, "optB88-vdW": -0.64, "HSE06-D3(BJ)": -0.61, "ωB97M-V": -0.6, "spread": "0.16 eV (30%)"}, "desorption_barrier_of_the_by_product_eV": {"r²SCAN+rVV10": 0.24, "rev-vdW-DF2": 0.23, "optB88-vdW": 0.29, "HSE06-D3(BJ)": 0.27, "ωB97M-V": 0.23, "spread": "0.06 eV (25%)"}, "vibrations": "calculated and estimated", "log10_prefactor_per_second_at_500_C": 11.5}, "log10_rate_of_the_fastest_reaction_per_site_per_second": {"r²SCAN+rVV10": [-1.9, -3.0, -2.6], "rev-vdW-DF2": [-2.9, -3.4, -3.0], "optB88-vdW": [-1.7, -2.3, -2.1], "HSE06-D3(BJ)": [-1.4, -2.4, -2.1], "ωB97M-V": [-2.1, -3.0, -2.7], "spread": [1.5, 1.1, 0.9]}, "other_reactions": [{"equation": "SiHCl₃ → SiHCl₂* + Cl*, opening one of the face's Si–O bonds", "doubts": ["Some of these results are doubtful; see the notes after them."], "r²SCAN+rVV10": {"top_eV": -0.23}, "notes_on_the_results": {"doubts": ["At 500 °C its product mostly falls back.", "Its reaction energy is that of a lower form of the product, to which no way was calculated."]}}, {"equation": "SiHCl₃ → SiCl₃* + H*", "r²SCAN+rVV10": {"top_eV": 0.09}, "notes_on_the_results": {"doubts": ["At 500 °C its product mostly falls back."]}}]}}, "comparison": {"about": "These are calculated steps on ideal slabs, and no forecast of whether or where a film grows, even where the methods agree. A rule that we built on such steps called 22 of 50 published cases of selective deposition rightly (44%), where always saying “no selectivity” gets 25. What follows comes from the same states as the rates above. The precursor's uptake is how often an empty site gains it for at least a second. Where the bound molecule stays that long, every collision is assumed to count, less any that a calculated saddle before that state turns back. Otherwise it's the collisions times the chance of its likeliest reaction that leaves its central atom there. It has a range where a product can fall back or carry that atom off, or where the whole molecule, if it ignored its neighbours, would fill most sites but leaves within a second, as the further step that uses that state up takes a second or no time. Where r²SCAN+rVV10 has a by-product leave within that second, its calculated exit is the further step, and gives no range.", "log10_of_the_precursor's_uptake_on_bare Si_over_that_on_dried SiO₂": {"r²SCAN+rVV10": ["0.7 to 3.4", "0.7 to 4.3", "0.5 to 3.6"], "rev-vdW-DF2": ["0.9 to 4.1", "0.8 to 4.5", "0.2 to 3.4"], "optB88-vdW": ["0.5 to 3.4", "0.5 to 3.8", "0.2 to 3.1"], "HSE06-D3(BJ)": ["1.5 to 4.2", "1.4 to 4.8", "1.1 to 4.2"], "spread": [1.0, 1.0, 1.1]}, "at_500_C": "By r²SCAN+rVV10, on bare Si the precursor is taken up by reacting (SiHCl₃ → SiHCl₂* + Cl* (one of its paths)), at about 10^1 s⁻¹. On dried SiO₂ the precursor is taken up by reacting (O–H* + SiHCl₃ → O–SiHCl₂* + HCl), at about 10^-3 s⁻¹, or at about 10^1 s⁻¹ if the product of another path (SiHCl₃ → SiHCl₂* + Cl*, opening one of the face's Si–O bonds), which can fall back, is used up at once. On dried SiO₂ part of that reaction's way has no calculated top, so the rate may be too high. Its calculated uptake is left undecided between the two by r²SCAN+rVV10, rev-vdW-DF2 and optB88-vdW, but at least tenfold faster on bare Si by HSE06-D3(BJ)."}, "run_times": {"about": "Measured hours of all the calculations that this pair draws on, most of which other records share. A card is a GPU.", "programs": ["dft", "PET-MAD-S 1.6.0", "simple-dftd3 1.7"], "r²SCAN+rVV10": {"core_hours": 142.86}, "rev-vdW-DF2": {"core_hours": 4.67}, "optB88-vdW": {"core_hours": 7.07}, "HSE06-D3(BJ)": {"core_hours": 34.38}, "ωB97M-V": {"core_hours": 34.24}, "searches, and other runs": {"core_hours": 65.45, "card_hours": 0.1}}}